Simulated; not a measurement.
{"title": "Electromigration: the electrons' wind on Y as it jumps into a vacancy of YSi", "method": "Plane-wave PAW DFT, at 570 eV with a Fermi–Dirac smearing of 0.1 eV and no spin–orbit coupling, in a cell of 128 sites at the cold lattice. r²SCAN relaxed this named jump's ends, from shaken starts, and its path, by a nudged elastic band of five images that also tried three routes to the side, and searched its start and top for lower electronic states. Other routes through the crystal weren't searched here. On a spline through that band, and with no further relaxation, 13 images (half of them by symmetry) gave self-consistent Hamiltonians on 3×3×3 k-points, which the program projected on s, p and d orbitals on 2×2×2. The highest energy is that of a parabola through the top three. The wind is from our own script, and not from that program. It sets each Hamiltonian into the infinite crystal, solves for the scattered waves at the Fermi level (broadened by 0.06 eV) to all orders, fills them as a current would with one relaxation time for all, and sums their work on the atom and its yielding neighbours. Between images it interpolates the Hamiltonians by a cubic, and takes more points of that wherever the force peaks. PBEsol, RPBE and LAK take the same path, scaled to each one's own volume of the crystal, and start from the same spin state. This is a jump in the bulk, whereas atoms in a thin line mostly move along its boundaries and faces. LAK's energies aren't given.", "our tests": "From cells of 64 sites to ones of 108 or 125, r²SCAN's K changed by 1 to 11% for the own atoms of Al, Cu and Mo, by 9 µΩ·cm (over half of a value near zero) for Rh's, and by 40% for Ni in NiAl. From about 100 sites to twice as many, it changed by 7% for that jump and by 4% for one of Al in CuAl2. Twice as many images changed it by 2% or less for Mn in Cu and Nb in Al3Nb, by 3 and 12 µΩ·cm (17% and nearly all, of values near zero) for Ir in IrAl and Rh in RhSi, and by 6 to 48% for Co in Cu, Rh, Ir, W and Co2Si, whose electronic state seems to switch on the way. A band of 11 images changed it by at most 5% in five crooked jumps, and twice the broadening raised Mo's by 11%. On unrelaxed jumps in PBEsol, a rough second route through the program's own linear response gave the force at the top within about 15% in Cu and Al and 35% in Mo. The single relaxation time is untested, and matters most where electrons and holes nearly cancel.", "lab check": "This method missed its lab check. Against 14 firmly measured effective charges times resistivities, nearly all in noble or simple metals, the main method had the wrong sign in 1 (sodium, whose cold cell distorted), and erred by a factor of 1.7 on average, with a wrong sign counted as tenfold. Against 14 less certain ones it had the wrong sign in 4, and the factor was 3.3. In transition metals its sign was wrong in 3 of 4. Most measurements include the direct force, and laboratories differ severalfold. We found none for Ru, Mo, Rh, Ir, W or a compound.", "host": {"formula": "YSi", "structure": "CrB type", "space group": "Cmcm (63)", "a, b and c in r²SCAN, Å": [4.283, 10.565, 3.842]}, "jump": {"sites": "from the Y site to another", "length, Å": 3.84, "in units of a, b and c": [0.0, 0.0, -1.0], "its path, in r²SCAN": "With its copies this jump leads only along chains."}, "result": {"about": "K is the current's work over the whole jump, divided by the jump's length, the charge e and the current density. It's negative where the atom is pushed along the electrons' flow, towards the anode, and K over the metal's resistivity is the wind's part of this jump's effective charge Z*. The field's direct force isn't in it. An element's measured Z* combines all the jumps that carry it through the crystal, and a solute's also has the flow of vacancies around it.", "the wind's coefficient K, in µΩ·cm, for a current along the jump": {"r²SCAN": -248, "PBEsol": -247, "RPBE": -248, "LAK": -255}, "K with the Fermi level 0.05 eV lower and higher, in r²SCAN": [-248, -251], "direction": "As calculated, with the current along the jump, the wind pushes it along the electrons' flow in each method, and their range is 3% of their mean. K's real sign may be the opposite, since this method often had the wrong sign against the few, uncertain measurements in transition metals.", "the size of its mean force at 10 MA/cm², in r²SCAN, eV/µm": 0.25, "the highest energy over the start, with no current, eV": {"r²SCAN": 3.15, "PBEsol": 3.1, "RPBE": 3.0}, "rates": {"about": "The common logarithm of (kT/h) exp(−E/kT), per second, for this jump once the vacancy is there, with the highest energy as E. The prefactor is assumed, so it may be a power of ten or two off. In our tests, larger cells changed such barriers by up to 7%, or by up to about 2.5 powers of ten at 105 °C.", "105 °C": {"r²SCAN": -29.1, "PBEsol": -28.4, "RPBE": -27.1}, "400 °C": {"r²SCAN": -10.4, "PBEsol": -10.1, "RPBE": -9.3}}}, "along the path, in r²SCAN": {"the atom's progress along the jump at each image, Å": [0.0, 0.26, 0.55, 0.87, 1.22, 1.57, 1.92, 2.27, 2.62, 2.97, 3.3, 3.58, 3.84], "energy at each image, eV": [0.0, 0.23, 0.85, 1.74, 2.59, 3.05, 3.15, 3.05, 2.59, 1.74, 0.85, 0.23, 0.0], "K in each stretch between images, µΩ·cm": [-102, -96, -169, -312, -391, -347, -346, -392, -312, -169, -96, -102], "its nearest atoms in r²SCAN, Å": {"at the start": ["2 Si at 2.95", "2 Si at 2.97", "1 Si at 2.99", "2 Si at 3.13", "1 Y at 3.50", "1 Y at 3.53"], "at the top": ["2 Si at 2.69", "2 Y at 3.00", "2 Si at 3.11"]}, "the whole defect's resistivity, µΩ·cm per at.%": {"by our script, with Ziman's formula, along the jump": {"at the start": 14.1, "at the middle image": 18.8}, "at the start, as a mean over directions": {"by that formula": 58.6, "by the program's own solver, in r²SCAN": 56.5}}}, "series": ["The electrons' wind on the host atoms in conductors for wiring"], "structures, in r²SCAN": {"crystal": {"primitive vectors, Å": [[0.0, 0.0, -3.8424], [-4.2829, 0.0, 0.0], [-2.1414, 5.2823, 0.0]], "atoms, Å": ["Y -2.1414 3.7982 -2.8818", "Y -4.2829 1.4841 -0.9606", "Si -2.1414 0.797 -2.8818", "Si -4.2829 4.4853 -0.9606"], "supercell, in primitive vectors": [[4, 0, 0], [-2, -1, -2], [-2, 3, -2]]}, "the jump's two sites, Å": [[-2.1414, 3.7982, -2.8818], [-2.1414, 3.7982, -6.7243]], "the atom and its nearest at the start, from its first site": ["Y 0.001 0.007 0.003", "Si 2.142 0.691 1.914", "Si -2.141 0.691 1.913", "Si 2.122 0.723 -1.944", "Si -2.121 0.723 -1.944", "Si -0.001 -2.985 -0.026", "Si 2.154 2.281 -0.01", "Si -2.154 2.281 -0.01", "Y 0 2.907 -1.954", "Y -0.001 2.975 1.922", "Y 2.118 -2.285 -1.946", "Y -2.119 -2.286 -1.945", "Y 2.135 -2.307 1.915", "Y -2.136 -2.307 1.914", "Y 0.001 0.005 3.841", "Y 4.278 0.002 -0.015", "Y -4.276 0.002 -0.015", "Si -0.001 -3.004 3.841", "Si -0.001 -3.087 -3.844"], "the atom and its nearest at the top, from its first site": ["Y 0 -0.496 -1.921", "Si -2.329 0.859 -1.921", "Si 2.331 0.856 -1.921", "Y 2.288 -2.442 -1.921", "Y -2.288 -2.442 -1.921", "Si -0.001 -3.021 -0.102", "Si -0.001 -3.021 -3.74", "Y -0.001 2.928 -1.921", "Si 2.191 2.328 0.012", "Si 2.192 2.328 -3.854", "Si -2.193 2.329 -3.855", "Si -2.193 2.329 0.013", "Si 0.001 -4.673 -1.921", "Si -2.129 0.73 1.887", "Si -2.129 0.73 -5.73", "Si 2.13 0.729 1.888", "Si 2.13 0.729 -5.731", "Y 2.117 -2.273 1.852", "Y 2.117 -2.273 -5.695", "Y -2.119 -2.274 1.852", "Y -2.119 -2.274 -5.695"]}, "run_times": ["r²SCAN relaxation of the perfect crystal (4 atoms): 26 s on 8 vCPUs (AMD EPYC).", "r²SCAN relaxations and nudged elastic band in the DFT code (127 atoms): 5,266 s on 16 vCPUs (AMD EPYC).", "r²SCAN single points along a jump, with their models in local orbitals, in the DFT code (127 atoms): 6,510 s on 32 vCPUs (Intel Xeon).", "PBEsol stresses of the perfect crystal, for its volume, in the DFT code (4 atoms): 21 s on 8 vCPUs (AMD EPYC).", "PBEsol single points along a jump, with their models in local orbitals, in the DFT code (127 atoms): 1,550 s on 32 vCPUs (AMD EPYC).", "RPBE stresses of the perfect crystal, for its volume, in the DFT code (4 atoms): 39 s on 8 vCPUs (AMD EPYC).", "RPBE single points along a jump, with their models in local orbitals, in the DFT code (127 atoms): 1,351 s on 32 vCPUs (AMD EPYC).", "LAK stresses of the perfect crystal, for its volume, in the DFT code (4 atoms): 49 s on 8 vCPUs (AMD EPYC).", "LAK single points along a jump, with their models in local orbitals, in the DFT code (127 atoms): 1,907 s on 32 vCPUs (AMD EPYC).", "r²SCAN residual resistivity in the DFT code (127 atoms): 126 s on 16 vCPUs (AMD EPYC)."]}